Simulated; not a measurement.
{"formula": "Au5Zn3", "space_group": "Cmmm", "property": "optical response and colour of a metal", "method": {"name": "r²SCAN", "program": "dft", "known_error": "In our tests on 21 metals, its reflectance near 633 nm missed the measured one by 4 percentage points in the median, but by 19 to 28 in copper, TiN and AuAl₂, and in an earlier test by 38 in VN."}, "notes": ["The spectrum is that of independent particles, without local fields or spin–orbit coupling. The free electrons' damping isn't calculated, but taken as 0.1 eV. The transitions between bands are smeared by 0.1 eV, and their lifetimes, which would smooth peaks and dips, are left out.", "A reflectance is a flat surface's at normal incidence, and the colour is that of its mirror reflection in daylight. They and ε are means over polarisations. The film is free-standing and has that mean ε, and the sunlight is AM1.5G. The sphere is far smaller than the wavelength, and a value for a range is a mean over photon energy.", "r²SCAN puts the filled d bands of Au too high, so any transitions from them begin too low, in a true metal by some tenths of an eV.", "The lowest plasmon is taken as the first energy at which ε₁ rises through zero with an ε₂ under 2, or under 5 if that zero is sharp."], "structure": {"cell": {"a": 7.362, "b": 8.349, "c": 4.216}, "sites": [["Au", "2a", 0, 0, 0], ["Au", "4e", 0.25, 0.25, 0], ["Au", "4h", 0.2919, 0, 0.5], ["Zn", "2b", 0.5, 0, 0], ["Zn", "4j", 0, 0.2194, 0.5]], "relaxed_in": "r²SCAN", "starting_structure": "a calculated one from the Alexandria database"}, "values": {"unscreened_plasma_energy_of_free_electrons_eV": 7.71, "least_unscreened_plasma_energy_over_polarisations_eV": 7.21, "polarisation_of_plasmon_and_onset": "along c", "lowest_plasmon_eV": null, "interband_onset_eV": null, "reflectance_percent": {"450 nm": 61, "550 nm": 68, "633 nm": 77, "650 nm": 78}, "permittivity_at_633_nm": {"ε1": -15, "ε2": 10}, "interband_ε2": {"0.5 eV": 96, "0.75 eV": 44, "1 eV": 23, "1.25 eV": 15, "1.5 eV": 14, "2 eV": 9.4, "3 eV": 8.1, "5 eV": 4.4}, "plasmonic_quality_−ε1/ε2_at_633_nm": 1.4, "colour_CIELAB": {"L*": 87, "a*": 2, "b*": 7, "C*": 7}, "sunlight_absorbed_by_an_opaque_piece_percent": 21, "daylight_through_a_10_nm_film_percent": 33, "width_of_hyperbolic_range_eV": 0.0, "absorption_of_a_small_sphere_in_water_um2_per_um3": {"400 to 700 nm": 21, "700 to 1350 nm": 1.9}, "mean_interband_ε2_from_800_to_2500_nm": 32}, "ground_state": {"method": "r²SCAN", "program": "dft", "energy_above_hull_meV_per_atom": 11, "magnetic_order": "none"}, "notes_on_the_results": {"notes": ["The free electrons' plasma energy is 7.71 eV (7.2 along a, 7.7 along b and 8.2 along c). The plasmon is given for light polarised along c, where the crystal conducts best. That polarisation's ε₁ first rises through zero at 5.80 eV, but with an ε₂ of 3.9 that is too damped to count as a plasmon. With such a loss a zero counts only if its width is under a fifth of its energy, and this one's width is 4.91 eV. That polarisation has no plasmon up to 23 eV.", "For light polarised along c, the ε₂ of the transitions between bands is already over 1 at 0.3 eV, the lowest energy that is looked at, so no onset is given.", "At 633 nm, depending on the polarisation, it reflects 75% along a, 76% along b and 79% along c, a contrast of 4 points.", "The absorption of a small sphere of it in water has no strong, clear peak between 0.5 and 5 eV, but rises to 97 μm² per μm³ by 5 eV. The sphere's plasmon needs ε₁ near −3.5 and a small ε₂.", "From 5.72 eV to 6.59 eV, ε₁ is negative for one polarisation and positive for another, and that is the widest of several such stretches. But to count as hyperbolic it has to be larger in size than ε₂ in both, and no such range is 0.05 eV wide. Within that stretch it comes nearest at 5.95 eV, where ε is −0.27 + 3.9i along a, 0.30 + 4.3i along b and 0.15 + 4.0i along c.", "The remaining notes are on the crystal's structure and ground state.", "The crystal lies 11 meV per atom above another structure of this formula, one from the Materials Project in space group Ibam."]}, "run_times": {"this_property": ["r²SCAN single point with independent-particle optics (8 atoms, 500 k-points, 108 bands, k·p interpolation between the k-points): 57 s on 4 vCPUs (AMD EPYC)."]}}